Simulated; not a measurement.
{"formula": "TbAg2O4", "space_group": "C2/c", "property": "orbital make-up of the electronic states", "method": {"name": "r²SCAN, with Löwdin's projections of the states", "program": "our DFT code", "known_error": "In our tests on 61 crystals, our DFT code and VASP agreed within 0.05 eV on a centre and 1 point on a share nine times in ten, but another choice of orbitals often changes a share by 10 to 60% of itself, and typically moves a centre by 0.1 eV, or by 0.3 for an early metal's d and 0.7 for a metal's p."}, "notes": ["Our DFT code projects the states on free atoms' orbitals, made orthogonal by Löwdin's method, and our own script averages over energy, so counts and shares are approximate.", "A shell's centre is the mean energy of the middle 80% of its filled states, over all its element's atoms, and its marks are the means around their 10% and 90% points. Its count includes its share of the bonds, so a formally empty shell has one too.", "What a shell has below the lowest energy that is counted, as in the 2s bands of N, O and F, is left out, so its count can be short.", "Energies are from the valence-band top, and states are counted down to −12 eV. A shell may have gaps between its marks, so its centre is a mean and needn't be a level. Weight in a distant band can pull a mark far out, and the centre too.", "The shares of the highest filled and the lowest empty state are means over any states that are degenerate with them. Those within 0.3 eV can differ, since a flatter band nearby can outweigh that state.", "The rest of the states lies in shells that aren't named, such as most elements' outer s, or in no orbital, as between the atoms. Most metals' empty p shells aren't projected on, so their neighbours' counts and shares take in part of that weight.", "The d shell of Tb is wide enough to take in part of the neighbours' states, so its weight in the filled states can be too high.", "The remaining notes are on the crystal's structure and ground state.", "Tb is calculated as trivalent, with its 4f electrons held in the core, so their moment and levels are left out. Its PAW file is pslibrary's, regenerated with an added f projector that was set by agreement with VASP.", "Tb's filled 4f level can really lie above the anions' bands, and narrow the gap greatly.", "r²SCAN can choose the wrong magnetic order, or give one to a crystal that really has none."], "caution": "The crystal's structure or ground state is in some doubt; see the notes after the results.", "structure": {"cell": {"a": 8.191, "b": 10.059, "c": 5.879, "beta": 133.11}, "sites": [["Ag", "4a", 0, 0, 0], ["Ag", "4c", 0.25, 0.25, 0], ["Tb", "4e", 0, 0.3753, 0.25], ["O", "8f", 0.1678, 0.1839, 0.2317], ["O", "8f", 0.1852, 0.4289, 0.0794]], "relaxed_in": "r²SCAN", "starting_structure": "a guess, made by putting other elements into another crystal's structure, and relaxing or resizing it with learned potentials"}, "values": {"filled_shells": {"Ag 4d": {"electrons_per_atom": 9.2, "centre_eV": -4.5, "lower_mark_eV": -6.4, "upper_mark_eV": -2.0}, "Tb 5d": {"electrons_per_atom": 1.1, "centre_eV": -3.74, "lower_mark_eV": -6.3, "upper_mark_eV": -1.8}, "O 2p": {"electrons_per_atom": 4.9, "centre_eV": -3.22, "lower_mark_eV": -6.2, "upper_mark_eV": -1.4}}, "shares_within_0.3_eV_of_the_valence_band_top_percent": {"O 2p": 58, "Ag 4d": 35, "Tb 5d": 3, "the rest": 4}, "shares_within_0.3_eV_of_the_conduction_band_bottom_percent": {"O 2p": 54, "Ag 4d": 37, "Tb 5d": 4, "the rest": 6}, "shares_of_the_highest_filled_state_percent": {"O 2p": 60, "Ag 4d": 33, "Tb 5d": 3, "the rest": 3}, "shares_of_the_lowest_empty_state_percent": {"O 2p": 50, "Ag 4d": 38, "Tb 5d": 4, "the rest": 7}}, "ground_state": {"method": "r²SCAN", "program": "our DFT code", "energy_above_hull_meV_per_atom": 0, "magnetic_order_without_4f_moments": "antiferromagnetic"}, "notes_on_the_results": {"notes": ["The remaining notes are on the crystal's structure and ground state.", "Without a U, the gap in r²SCAN of a compound with moments on an open d shell can be several times too narrow."]}, "run_times": {"this_property": ["Our DFT code, r²SCAN single point with density of states (28 atoms, 75 k-points, 600-point k-mesh for the density of states, spin-polarised): 6.3 min on 16 vCPUs (Intel Xeon)."]}}